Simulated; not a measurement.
{"series": "the dangling bonds of one stack, in a stack of Si₃N₄ on Si(111)", "what_changes": "its site", "about": "These values are gathered from the members' own records, and the series may have further members that aren't given here. A pair of members is compared in the methods that have both. The methods disagree on it if two put it in opposite orders, each by more than any stated margin, and it's otherwise too close to tell if one is within that margin. Signs are counted likewise. A percentage is null where the mean size is within the margin. Agreement between methods doesn't show that they're right.", "quantities": [{"quantity": "the formation energy of charge −1, in eV, from the site with its H, with atoms exchanged with their elements and the Fermi level at the valence edge of Si", "methods_and_checks": ["Plane-wave PAW DFT, with waves that fade out about a cutoff of 510 eV and end at 561, the one k-point (¼, ¼, ¼) and 0.01 eV of Gaussian smearing. The meta-GGA r²SCAN and the screened hybrid HSE06 each relaxed all the atoms, at a fixed lattice. Each cell is a periodic stack of 200 to 350 atoms or so, and a charge's images are corrected for in a model of layered dielectrics. Each charge has the lowest form that a search found near that site with the charge kept at the defect. Where a level lies outside the stack's gap, one of its charges is only metastable, and may lie several eV over a form that gives its carrier to the bands. A layer's band edges are calculated apart, in the same functional on a k-mesh, and lined up by the potential at its inner atoms. They are the bulk material's, and lack a thin layer's confinement, though a monolayer's are those of the lone sheet. A crystal's have r²SCAN's shift from spin–orbit coupling, which nothing else has, and a glass's lie in the tails of its bands. Against 10 measured levels of dangling bonds at Si and SiC under SiO₂, HSE06 was 0.58 eV off on average (28% of the gap). That failed our check, as it did no better between like cases than predicting no change. On Si its +1/0 levels were on average 0.31 eV too low (28%), and its 0/−1 levels 0.13 eV too high (12%). On SiC those of a C adatom over a second-layer C, which may not be the measured centre, were 2.01 eV too high (62%). Against 46 measured levels of main-group defects in bulk crystals, placed in the middle of such stacks' channels, HSE06 gave a value for 43, and was 0.13 eV off on average (7% of the gap). That missed our marks, but beat predicting no change between like cases. Against 24 measured levels of transition metals placed likewise, HSE06 was 0.18 eV off on average (13% of the gap). That passed our check. Against 9 measured levels in insulators, which are less surely assigned, HSE06 gave a value for 7, and was 0.54 eV off on average (8% of the insulator's calculated gap), mostly too low. That missed our marks, but beat predicting no change between like cases. Against 36 measured valence offsets at insulators, HSE06 was 0.73 eV off on average (36% of their size), mostly too low. That missed our marks, but beat predicting no change between like cases. HSE06's isotropic hyperfine couplings were a median of 22% from 9 measured ones. That missed our marks, but beat predicting no change between like cases."], "members": [{"member": "a dangling bond on N, backed by three Si, 5.1 Å into the amorphous Si₃N₄ from interface 1, Si(111) under Si₃N₄ (at H134)", "HSE06": 1.2, "HISS": 1.41, "r²SCAN": 0.84}, {"member": "a dangling bond on N, backed by two Si, 0.8 Å into the amorphous Si₃N₄ from interface 1, Si(111) under Si₃N₄ (at H128)", "note": "In r²SCAN charge +1 lies 1.42 eV lower, by its relaxation alone, once the defect has moved to a site nearby, which isn't counted here.", "HSE06": 2.33, "HISS": 2.67, "r²SCAN": 1.96}, {"member": "a dangling bond on N, backed by two Si, 3.1 Å into the amorphous Si₃N₄ from interface 2, Si(111) under Si₃N₄ (at H130)", "HSE06": 1.57, "HISS": 1.87, "r²SCAN": 1.21}], "agreement": {"margin": 0.05, "all methods": {"on_each_member's_sign": {"agree": 3, "disagree": 0}, "on_each_pair's_order": {"agree": 3, "disagree": 0}}, "HISS against HSE06": {"on_each_member's_sign": {"agree": 3, "disagree": 0}, "on_each_pair's_order": {"agree": 3, "disagree": 0}, "mean_difference": 0.283, "mean_absolute_difference_as_percent_of_the_mean_size": 16.7, "mean_absolute_difference_in_changes_between_members_as_percent_of_their_mean_size": 11.5}, "r²SCAN against HSE06": {"on_each_member's_sign": {"agree": 3, "disagree": 0}, "on_each_pair's_order": {"agree": 3, "disagree": 0}, "mean_difference": -0.363, "mean_absolute_difference_as_percent_of_the_mean_size": 21.4, "mean_absolute_difference_in_changes_between_members_as_percent_of_their_mean_size": 0.9}}}, {"quantity": "the level 0/−1, in eV over the valence edge of Si", "methods_and_checks": ["Plane-wave PAW DFT, with waves that fade out about a cutoff of 510 eV and end at 561, the one k-point (¼, ¼, ¼) and 0.01 eV of Gaussian smearing. The meta-GGA r²SCAN and the screened hybrid HSE06 each relaxed all the atoms, at a fixed lattice. Each cell is a periodic stack of 200 to 350 atoms or so, and a charge's images are corrected for in a model of layered dielectrics. Each charge has the lowest form that a search found near that site with the charge kept at the defect. Where a level lies outside the stack's gap, one of its charges is only metastable, and may lie several eV over a form that gives its carrier to the bands. A layer's band edges are calculated apart, in the same functional on a k-mesh, and lined up by the potential at its inner atoms. They are the bulk material's, and lack a thin layer's confinement, though a monolayer's are those of the lone sheet. A crystal's have r²SCAN's shift from spin–orbit coupling, which nothing else has, and a glass's lie in the tails of its bands. Against 10 measured levels of dangling bonds at Si and SiC under SiO₂, HSE06 was 0.58 eV off on average (28% of the gap). That failed our check, as it did no better between like cases than predicting no change. On Si its +1/0 levels were on average 0.31 eV too low (28%), and its 0/−1 levels 0.13 eV too high (12%). On SiC those of a C adatom over a second-layer C, which may not be the measured centre, were 2.01 eV too high (62%). Against 46 measured levels of main-group defects in bulk crystals, placed in the middle of such stacks' channels, HSE06 gave a value for 43, and was 0.13 eV off on average (7% of the gap). That missed our marks, but beat predicting no change between like cases. Against 24 measured levels of transition metals placed likewise, HSE06 was 0.18 eV off on average (13% of the gap). That passed our check. Against 9 measured levels in insulators, which are less surely assigned, HSE06 gave a value for 7, and was 0.54 eV off on average (8% of the insulator's calculated gap), mostly too low. That missed our marks, but beat predicting no change between like cases. Against 36 measured valence offsets at insulators, HSE06 was 0.73 eV off on average (36% of their size), mostly too low. That missed our marks, but beat predicting no change between like cases. HSE06's isotropic hyperfine couplings were a median of 22% from 9 measured ones. That missed our marks, but beat predicting no change between like cases."], "members": [{"member": "a dangling bond on N, backed by two Si, 0.8 Å into the amorphous Si₃N₄ from interface 1, Si(111) under Si₃N₄ (at H128)", "note": "In r²SCAN charge +1 lies 1.42 eV lower, by its relaxation alone, once the defect has moved to a site nearby, which isn't counted here.", "HSE06": 0.21, "HISS": 0.29, "TASK": 0.01, "r²SCAN": 0.11}, {"member": "a dangling bond on N, backed by two Si, 3.1 Å into the amorphous Si₃N₄ from interface 2, Si(111) under Si₃N₄ (at H130)", "HSE06": -0.74, "HISS": -0.48, "TASK": -1.0}], "agreement": {"margin": 0.05, "HISS against HSE06": {"on_each_member's_sign": {"agree": 2, "disagree": 0}, "on_each_pair's_order": {"agree": 1, "disagree": 0}, "mean_difference": 0.17, "mean_absolute_difference_as_percent_of_the_mean_size": 35.8, "mean_absolute_difference_in_changes_between_members_as_percent_of_their_mean_size": 18.9}, "TASK against HSE06": {"on_each_member's_sign": {"agree": 1, "disagree": 0, "too_close_to_tell": 1}, "on_each_pair's_order": {"agree": 1, "disagree": 0}, "mean_difference": -0.23, "mean_absolute_difference_as_percent_of_the_mean_size": 48.4, "mean_absolute_difference_in_changes_between_members_as_percent_of_their_mean_size": 6.3}}}, {"quantity": "the formation energy of charge 0, in eV, from the site with its H, with atoms exchanged with their elements", "methods_and_checks": ["Plane-wave PAW DFT, with waves that fade out about a cutoff of 510 eV and end at 561, the one k-point (¼, ¼, ¼) and 0.01 eV of Gaussian smearing. The meta-GGA r²SCAN and the screened hybrid HSE06 each relaxed all the atoms, at a fixed lattice. Each cell is a periodic stack of 200 to 350 atoms or so, and a charge's images are corrected for in a model of layered dielectrics. Each charge has the lowest form that a search found near that site with the charge kept at the defect. Where a level lies outside the stack's gap, one of its charges is only metastable, and may lie several eV over a form that gives its carrier to the bands. A layer's band edges are calculated apart, in the same functional on a k-mesh, and lined up by the potential at its inner atoms. They are the bulk material's, and lack a thin layer's confinement, though a monolayer's are those of the lone sheet. A crystal's have r²SCAN's shift from spin–orbit coupling, which nothing else has, and a glass's lie in the tails of its bands. Against 10 measured levels of dangling bonds at Si and SiC under SiO₂, HSE06 was 0.58 eV off on average (28% of the gap). That failed our check, as it did no better between like cases than predicting no change. On Si its +1/0 levels were on average 0.31 eV too low (28%), and its 0/−1 levels 0.13 eV too high (12%). On SiC those of a C adatom over a second-layer C, which may not be the measured centre, were 2.01 eV too high (62%). Against 46 measured levels of main-group defects in bulk crystals, placed in the middle of such stacks' channels, HSE06 gave a value for 43, and was 0.13 eV off on average (7% of the gap). That missed our marks, but beat predicting no change between like cases. Against 24 measured levels of transition metals placed likewise, HSE06 was 0.18 eV off on average (13% of the gap). That passed our check. Against 9 measured levels in insulators, which are less surely assigned, HSE06 gave a value for 7, and was 0.54 eV off on average (8% of the insulator's calculated gap), mostly too low. That missed our marks, but beat predicting no change between like cases. Against 36 measured valence offsets at insulators, HSE06 was 0.73 eV off on average (36% of their size), mostly too low. That missed our marks, but beat predicting no change between like cases. HSE06's isotropic hyperfine couplings were a median of 22% from 9 measured ones. That missed our marks, but beat predicting no change between like cases."], "members": [{"member": "a dangling bond on N, backed by two Si, 0.8 Å into the amorphous Si₃N₄ from interface 1, Si(111) under Si₃N₄ (at H128)", "note": "In r²SCAN charge +1 lies 1.42 eV lower, by its relaxation alone, once the defect has moved to a site nearby, which isn't counted here.", "HSE06": 2.13, "HISS": 2.38, "r²SCAN": 1.84}, {"member": "a dangling bond on N, backed by two Si, 3.1 Å into the amorphous Si₃N₄ from interface 2, Si(111) under Si₃N₄ (at H130)", "HSE06": 2.3, "HISS": 2.35}], "agreement": {"margin": 0.05, "all methods": {"on_each_member's_sign": {"agree": 2, "disagree": 0}, "on_each_pair's_order": {"agree": 0, "disagree": 0, "too_close_to_tell": 1}}, "HISS against HSE06": {"on_each_member's_sign": {"agree": 2, "disagree": 0}, "on_each_pair's_order": {"agree": 0, "disagree": 0, "too_close_to_tell": 1}, "mean_difference": 0.15, "mean_absolute_difference_as_percent_of_the_mean_size": 6.8, "mean_absolute_difference_in_changes_between_members_as_percent_of_their_mean_size": 117.6}}}]}